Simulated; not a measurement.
{"series": "Exchange of X in GaMe2X with NH3, in the gas", "what_changes": "the ligand X", "about": "These values are gathered from the members' own records, and the series may have further members that aren't given here. A pair of members is compared in the methods that have both. The methods disagree on it if two put it in opposite orders, each by more than any stated margin, and it's otherwise too close to tell if one is within that margin. Signs are counted likewise. A percentage is null where the mean size is within the margin. Agreement between methods doesn't show that they're right.", "quantities": [{"quantity": "the reaction's enthalpy at 298 K, in kJ/mol", "methods_and_checks": ["Single points, in Gaussian bases, on PBE0-D3(BJ) structures, with shared vibrational and spin–orbit terms. CCSD(T) is in a triple-zeta basis, with MP2's correction to quadruple zeta. A member may never have been made. The check that follows covers only the members that are marked as within it. On 30 measured exchange enthalpies (nearly all the mean, per ligand, of replacing all of a centre's halides, methyls or hydrides with HF or water), ωB97M-V is off by a mean of 5 kJ/mol (11%), and passes the marks that were set beforehand."], "members": [{"member": "GaMe3 (X = Me)", "ωB97M-V": -63.7, "PBE0-D3(BJ)": -61.7, "r²SCAN-D4": -67.5, "ωB97M(2)": -66.9, "CCSD(T)": -67.1}, {"member": "GaMe2Cl (X = Cl)", "ωB97M-V": 85.0, "PBE0-D3(BJ)": 88.1, "r²SCAN-D4": 87.5, "ωB97M(2)": 82.9, "CCSD(T)": 80.0}, {"member": "GaMe2(OiPr) (X = OiPr, isopropoxo)", "ωB97M-V": 22.3, "PBE0-D3(BJ)": 20.9, "r²SCAN-D4": 25.4, "ωB97M(2)": 24.3, "CCSD(T)": 23.8}], "agreement": {"margin": 4.0, "all methods": {"on_each_member's_sign": {"agree": 3, "disagree": 0}, "on_each_pair's_order": {"agree": 3, "disagree": 0}}, "PBE0-D3(BJ) against ωB97M-V": {"on_each_member's_sign": {"agree": 3, "disagree": 0}, "on_each_pair's_order": {"agree": 3, "disagree": 0}, "mean_difference": 1.23, "mean_absolute_difference_as_percent_of_the_mean_size": 3.8, "mean_absolute_difference_in_changes_between_members_as_percent_of_their_mean_size": 3.0}, "r²SCAN-D4 against ωB97M-V": {"on_each_member's_sign": {"agree": 3, "disagree": 0}, "on_each_pair's_order": {"agree": 3, "disagree": 0}, "mean_difference": 0.6, "mean_absolute_difference_as_percent_of_the_mean_size": 5.5, "mean_absolute_difference_in_changes_between_members_as_percent_of_their_mean_size": 4.6}, "ωB97M(2) against ωB97M-V": {"on_each_member's_sign": {"agree": 3, "disagree": 0}, "on_each_pair's_order": {"agree": 3, "disagree": 0}, "mean_difference": -1.1, "mean_absolute_difference_as_percent_of_the_mean_size": 4.3, "mean_absolute_difference_in_changes_between_members_as_percent_of_their_mean_size": 3.5}, "CCSD(T) against ωB97M-V": {"on_each_member's_sign": {"agree": 3, "disagree": 0}, "on_each_pair's_order": {"agree": 3, "disagree": 0}, "mean_difference": -2.3, "mean_absolute_difference_as_percent_of_the_mean_size": 5.8, "mean_absolute_difference_in_changes_between_members_as_percent_of_their_mean_size": 4.4}}}, {"quantity": "the saddle point's enthalpy over the separate reactants at 298 K, in kJ/mol", "methods_and_checks": ["Single points, in Gaussian bases, on PBE0-D3(BJ) structures, with shared vibrational and spin–orbit terms. CCSD(T) is in a triple-zeta basis, with MP2's correction to quadruple zeta. A member may never have been made. The check that follows covers only the members that are marked as within it. A check on 9 measured activation energies (of β-hydride elimination from alkyls of B, Al and Ga, and of the decay of SiH4, Si2H6 and GeH4) missed its marks, as only 5 gave a saddle in PBE0. With ωB97M-V added for such saddles, 9 of the same cases give one, and ωB97M-V is off by a mean of 10 kJ/mol (6.3%), and most on Si2H6, whose saddle lies under its products. Its changes between like molecules are 83% off, and too few are clear for a verdict. Any complex of the two reactants isn't calculated here. Where a Lewis acid meets a base such as NH3 or H2O, the barrier from their complex can be higher by 100 kJ/mol or more."], "members": [{"member": "GaMe3 (X = Me)", "ωB97M-V": 71.9, "PBE0-D3(BJ)": 58.9, "r²SCAN-D4": 51.6, "ωB97M(2)": 72.7, "CCSD(T)": 71.9}, {"member": "GaMe2(OiPr) (X = OiPr, isopropoxo)", "note": "The saddle lies below the separate reactants, which first bind to each other. In enthalpy the saddle lies below the separate products, so parting those takes more than this barrier.", "ωB97M-V": -16.9, "PBE0-D3(BJ)": -25.7, "r²SCAN-D4": -28.1, "ωB97M(2)": -15.7, "CCSD(T)": -17.3}], "agreement": {"margin": 4.0, "all methods": {"on_each_member's_sign": {"agree": 2, "disagree": 0}, "on_each_pair's_order": {"agree": 1, "disagree": 0}}, "PBE0-D3(BJ) against ωB97M-V": {"on_each_member's_sign": {"agree": 2, "disagree": 0}, "on_each_pair's_order": {"agree": 1, "disagree": 0}, "mean_difference": -10.9, "mean_absolute_difference_as_percent_of_the_mean_size": 24.5, "mean_absolute_difference_in_changes_between_members_as_percent_of_their_mean_size": 4.7}, "r²SCAN-D4 against ωB97M-V": {"on_each_member's_sign": {"agree": 2, "disagree": 0}, "on_each_pair's_order": {"agree": 1, "disagree": 0}, "mean_difference": -15.8, "mean_absolute_difference_as_percent_of_the_mean_size": 35.5, "mean_absolute_difference_in_changes_between_members_as_percent_of_their_mean_size": 10.2}, "ωB97M(2) against ωB97M-V": {"on_each_member's_sign": {"agree": 2, "disagree": 0}, "on_each_pair's_order": {"agree": 1, "disagree": 0}, "mean_difference": 1.0, "mean_absolute_difference_as_percent_of_the_mean_size": 2.3, "mean_absolute_difference_in_changes_between_members_as_percent_of_their_mean_size": 0.5}, "CCSD(T) against ωB97M-V": {"on_each_member's_sign": {"agree": 2, "disagree": 0}, "on_each_pair's_order": {"agree": 1, "disagree": 0}, "mean_difference": -0.2, "mean_absolute_difference_as_percent_of_the_mean_size": 0.5, "mean_absolute_difference_in_changes_between_members_as_percent_of_their_mean_size": 0.5}}}]}